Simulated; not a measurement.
{"formula": "C2H6MgO6", "space_group": "P2_1/c", "property": "refractive index and optical absorption", "method": {"name": "r²SCAN+rVV10 by independent particles, moved to HSE06's gap, without excitons, local fields, phonons or spin–orbit coupling", "program": "dft", "known_error": "In our tests on 54 crystals with direct gaps over 1.2 eV, it missed the refractive index measured below the gap by 3% on average, while Abbe numbers were about a quarter too high, and absorption near the edge was often only half the measured."}, "notes": ["The onsets share the error of HSE06's gap. In our tests on 19 crystals other than halides to which it gave over 6 eV, HSE06 missed the measured gap, mostly an edge of absorption, by 0.65 eV on average, and was usually too narrow.", "Coordinates of k are in the reciprocal axes of the conventional cell.", "The remaining notes are on the crystal's structure and ground state.", "The gap in r²SCAN+rVV10 is typically 20 to 30% too narrow, by our tests."], "structure": {"cell": {"a": 8.512, "b": 6.947, "c": 9.375, "beta": 98.28}, "sites": [["Mg", "2a", 0, 0, 0], ["Mg", "2d", 0.5, 0, 0.5], ["H", "4e", 0.0376, 0.1544, 0.275], ["H", "4e", 0.165, 0.0385, 0.622], ["H", "4e", 0.2057, 0.1036, 0.2348], ["H", "4e", 0.2638, 0.6188, 0.4506], ["H", "4e", 0.2947, 0.1015, 0.9865], ["H", "4e", 0.3997, 0.7361, 0.7402], ["C", "4e", 0.1683, 0.6024, 0.0687], ["C", "4e", 0.4815, 0.209, 0.2178], ["O", "4e", 0.0584, 0.7193, 0.0813], ["O", "4e", 0.0935, 0.116, 0.1948], ["O", "4e", 0.2206, 0.0116, 0.9309], ["O", "4e", 0.2829, 0.6368, 0.0005], ["O", "4e", 0.413, 0.1032, 0.298], ["O", "4e", 0.4228, 0.2423, 0.5921]], "relaxed_in": "r²SCAN+rVV10", "starting_structure": "a calculated one from the Materials Project"}, "values": {"refractive_index_at_long_wavelengths": 1.51, "electronic_permittivity": 2.28, "refractive_index_at_589_nm": 1.52, "refractive_index_at_589_nm_by_polarisation": {"along b": 1.5, "at 42° from c": 1.5, "at 34° from a": 1.57}, "birefringence_at_long_wavelengths": 0.072, "birefringence_at_589_nm": 0.077, "abbe_number": 65, "onset_of_direct_absorption_at_1_per_μm_eV": 7.13, "onset_above_band_gap_eV": 0.19, "onset_of_direct_absorption_at_10_per_μm_eV": 7.52, "direct_absorption_at_589_nm_per_μm": 0, "efficiency_of_an_ideal_solar_cell_0.5_μm_thick_by_direct_absorption_percent": 0.0}, "ground_state": {"method": "r²SCAN+rVV10", "program": "dft", "energy_above_hull_meV_per_atom": 77, "magnetic_order": "none"}, "notes_on_the_results": {"notes": ["Every transition is moved up by 1.42 eV, which makes the least direct gap 6.96 eV, as in HSE06. The band gap in HSE06 is 6.94 eV, and without phonons nothing is absorbed between the two.", "The transition across r²SCAN+rVV10's least direct gap, at a point near k = (0.07, 0.47, −0.01), is weak: its Kane energy 2|p|²/m is 0.03 eV, as a mean over polarisations. Several states lie at each end, and the Kane energy is summed over those at one end. The first transition at that point whose mean Kane energy is 1 eV or more lies 1.18 eV higher.", "Some polarisation reaches 1 per μm at 6.99 eV, and at 7.19 eV all of them do, a spread of 0.21 eV. The first polarisation lies along a and the last nearly perpendicular to the ab plane, 79° apart.", "Up to 14 eV, the mean ε₂, smoothed by 0.1 eV, has peaks of 2.4 at 8.3 eV and 1.5 at 11.8 eV."]}, "run_times": {"this_property": ["HSE06 single point with band energies (60 atoms, 12 k-points, bands at 7 k-points): 30 s on 16 vCPUs (AMD EPYC).", "r²SCAN+rVV10 single point with independent-particle optics (60 atoms, 36 k-points, 18-point k-mesh for the optics, 266 bands, k·p interpolation between the k-points): 39 s on 16 vCPUs (AMD EPYC).", "r²SCAN+rVV10 single point with independent-particle optics (60 atoms, 36 k-points, 1 k-point for the optics, 101 empty bands): 27 s on 16 vCPUs (AMD EPYC).", "Together these used 26 vCPU-minutes."]}}